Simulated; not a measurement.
{"series": "Knocking atoms off bare RuO₂(110), along the normal", "what_changes": "the kicked atoms", "about": "These values are gathered from the members' own records, and the series may have further members that aren't given here. A pair of members is compared in the methods that have both. The methods disagree on it if two put it in opposite orders, each by more than any stated margin, and it's otherwise too close to tell if one is within that margin. Signs are counted likewise. A percentage is null where the mean size is within the margin. Agreement between methods doesn't show that they're right.", "quantities": [{"quantity": "the frozen removal energy, in eV", "methods_and_checks": ["In VASP, on few k-points. The energy to take the kicked atoms far away with every atom frozen, theirs and the slab's, as single points on the r²SCAN structure. The slab and the free atoms are each neutral, and each the lowest that a few starting spins led to. The other methods start from r²SCAN's electronic states, and only rVV10 has long-range dispersion. Nothing relaxes, so it's more than a desorption energy. It can't be measured."], "members": [{"member": "O from atom 102, with 2 bonds to Ru", "note": "Its own record lists doubts.", "r²SCAN": 5.61, "r²SCAN+rVV10": 5.72, "PBEsol": 6.23, "RPBE": 5.15}, {"member": "Ru from atom 78, with 5 bonds to O", "note": "Its own record lists doubts.", "r²SCAN": 10.33, "r²SCAN+rVV10": 10.69, "PBEsol": 11.15, "RPBE": 8.6}], "agreement": {"margin": 0.1, "all methods": {"on_each_member's_sign": {"agree": 2, "disagree": 0}, "on_each_pair's_order": {"agree": 1, "disagree": 0}}, "r²SCAN+rVV10 against r²SCAN": {"on_each_member's_sign": {"agree": 2, "disagree": 0}, "on_each_pair's_order": {"agree": 1, "disagree": 0}, "mean_difference": 0.235, "mean_absolute_difference_as_percent_of_the_mean_size": 2.9, "mean_absolute_difference_in_changes_between_members_as_percent_of_their_mean_size": 5.3}, "PBEsol against r²SCAN": {"on_each_member's_sign": {"agree": 2, "disagree": 0}, "on_each_pair's_order": {"agree": 1, "disagree": 0}, "mean_difference": 0.72, "mean_absolute_difference_as_percent_of_the_mean_size": 9.0, "mean_absolute_difference_in_changes_between_members_as_percent_of_their_mean_size": 4.2}, "RPBE against r²SCAN": {"on_each_member's_sign": {"agree": 2, "disagree": 0}, "on_each_pair's_order": {"agree": 1, "disagree": 0}, "mean_difference": -1.1, "mean_absolute_difference_as_percent_of_the_mean_size": 13.7, "mean_absolute_difference_in_changes_between_members_as_percent_of_their_mean_size": 26.9}}}]}